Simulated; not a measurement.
{"formula": "CoSn4Bi", "space_group": "C2/c", "property": "electric field gradients and quadrupole couplings", "method": {"name": "r²SCAN", "program": "dft", "known_error": "In our tests on 74 crystals, none a known magnet or with a U, 83 quadrupole couplings lay typically 10% from the measured ones, but small ones can be far off, and in four salts with nearly degenerate d orbitals Fe's Mössbauer splittings were mostly 1.6 to 3 times too large."}, "notes": ["The gradients are for atoms at rest. Vzz is the tensor's principal value of largest size. A coupling is the size of eQVzz/h, for the isotope's tabulated quadrupole moment Q (Stone, IAEA, INDC(NDS)-0833, 2021, and for Bi arXiv:2503.19488). A site's number counts its element's sites in the structure's order. The gradients are calculated with harder PAW data than usual, which can change the gradients at elements other than Bi by about a tenth.", "Spin–orbit coupling is left out, which can move the gradients at and beside Sn and Bi. In our tests it moved some heavy elements' by next to nothing, and Bi's in Bi₂Se₃ by over half.", "The gradients are those of the magnetic state, whose order, uneven filling of the orbitals or slight distortion can give a site a gradient or an asymmetry that the structure's symmetry forbids. Where it makes a site's atoms differ, the largest is given. An NQR line leaves out the hyperfine field of that order, which would split it.", "The remaining notes are on the crystal's structure and ground state.", "r²SCAN puts the magnetic metals Cr, Fe and Co too low in energy beside many of their compounds, so one that has been made can seem unstable, most of all where that element is among its competing phases. r²SCAN puts grey tin, the reference for Sn, about 0.1 eV per atom too far below white tin, the metal (against the real difference in Mehl et al., arXiv:2010.07168). So a metal's formation energy can be about 0.1 eV too high for each Sn atom, as our fit to measured intermetallics also finds, with a wide scatter. That changes its energy above the hull only where elemental Sn is a competing phase.", "r²SCAN can give a metal moments that are too large, or that the real one lacks, and can choose the wrong order."], "caution": "Some of these results are doubtful; see the notes after them.", "values": {"sites": {"Co": {"Vzz_1e21_V_per_m2": 0.92, "asymmetry": 0.51, "isotope": "59Co", "quadrupole_coupling_size_MHz": 9.34, "highest_NQR_line_MHz": 1.95}, "Sn1": {"Vzz_1e21_V_per_m2": -17.3, "asymmetry": 0.64}, "Sn2": {"Vzz_1e21_V_per_m2": -19.9, "asymmetry": 0.86}, "Bi": {"Vzz_1e21_V_per_m2": 31.8, "asymmetry": 0.4, "Vzz_axis": "at 21° to its shortest bond (to Sn)", "isotope": "209Bi", "quadrupole_coupling_size_MHz": 324, "highest_NQR_line_MHz": 53.4}}}, "structure": {"cell": {"a": 9.156, "b": 13.796, "c": 5.522, "beta": 115.75}, "sites": [["Co", "4e", 0, 0.0097, 0.25], ["Sn", "8f", 0.1102, 0.1555, 0.592], ["Sn", "8f", 0.2432, 0.439, 0.8271], ["Bi", "4e", 0, 0.3578, 0.25]], "relaxed_in": "r²SCAN", "starting_structure": "a calculated one from the Alexandria database"}, "ground_state": {"method": "r²SCAN", "program": "dft", "energy_above_hull_meV_per_atom": 197, "magnetic_order": "ferromagnetic", "kind_of_order_is_decided_in_this_method": false}, "notes_on_the_results": {"notes": ["By Löwdin's projections, Bi's p orbital along the axis of Vzz holds 0.91 electrons, and the two across it 1.05 each on average. These counts move charge from anions to cations, so they compare only between sites with like neighbours, and to about 0.03 electron. In our tests an imbalance of under 0.2 electron followed the gradient poorly.", "At Co, Sn1 and Sn2, a coarser mesh of k-points may change the gradient by up to a quarter, or by 0.04 × 10²¹ V/m² where it is small.", "Where the asymmetry is near 1, Vzz's sign and axis say little.", "The remaining notes are on the crystal's structure and ground state.", "The magnetic order is undecided, since the lowest states are too close to rank with confidence."]}, "run_times": {"this_property": ["r²SCAN single point with electric field gradients, 2 runs (12 atoms, spin-polarised, 800 eV cutoff): 1.9 min (288 k-points) and 8.3 min (648 k-points) on 16 vCPUs (AMD EPYC).", "r²SCAN single point (12 atoms, 324 k-points, spin-polarised): 1.8 min on 16 vCPUs (AMD EPYC).", "Together these used 3.2 vCPU-hours."]}}